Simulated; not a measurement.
{"formula": "K2LiPuCl6", "space_group": "P2_1/c", "property": "orbital make-up of the electronic states", "method": {"name": "r²SCAN+U (U = 1 eV on Pu), with Löwdin's projections of the states", "program": "dft", "known_error": "We haven't tested it with a U on an f shell, and without a U another choice of orbitals often changes a share by 10 to 60% of itself, and typically moves a centre by 0.1 eV, or by 0.3 for an early metal's d and 0.7 for a metal's p."}, "notes": ["The DFT code projects the states on free atoms' orbitals, made orthogonal by Löwdin's method, and our own script averages over energy, so counts and shares are approximate.", "A shell's centre is the mean energy of the middle 80% of its filled states, over all its element's atoms, and its marks are the means around their 10% and 90% points. Its count includes its share of the bonds, so a formally empty shell has one too.", "Energies are from the valence-band top, and states are counted down to −12 eV, or −17 for K 3p, Pu 6d and Cl 3p. A shell may have gaps between its marks, so its centre is a mean and needn't be a level. Weight in a distant band can pull a mark far out, and the centre too.", "The U lowers the filled states of the shell that it acts on and raises the empty ones, so these figures depend on its size.", "In reality the 5f states of Pu are much changed by spin–orbit coupling and by correlation, which are left out, so their figures are only a rough guide.", "The shares of the highest filled and the lowest empty state are means over any states that are degenerate with them. Those within 0.3 eV can differ, since a flatter band nearby can outweigh that state.", "The rest of the states lies in shells that aren't named, such as most elements' outer s, or in no orbital, as between the atoms. Most metals' empty p shells aren't projected on, so their neighbours' counts and shares take in part of that weight.", "The d shell of Pu is wide enough to take in part of the neighbours' states, so its weight in the filled states can be too high.", "The remaining notes are on the crystal's structure and ground state.", "With spin–orbit coupling a gap in r²SCAN+U is usually too narrow, so it needn't be nearer the real one than the gap without.", "r²SCAN+U can choose the wrong magnetic order, or give one to a crystal that really has none."], "caution": "The crystal's structure or ground state is in some doubt; see the notes after the results.", "values": {"filled_shells": {"K 3p": {"electrons_per_atom": 6.0, "centre_eV": -12.81, "lower_mark_eV": -12.9, "upper_mark_eV": -12.8}, "Pu 6d": {"electrons_per_atom": 1.8, "centre_eV": null, "lower_mark_eV": null, "upper_mark_eV": -2.6}, "Pu 5f": {"electrons_per_atom": 5.2, "centre_eV": -0.54, "lower_mark_eV": -2.4, "upper_mark_eV": 0.0}, "Cl 3p": {"electrons_per_atom": 5.6, "centre_eV": -2.69, "lower_mark_eV": -3.7, "upper_mark_eV": -2.0}}, "shares_within_0.3_eV_of_the_valence_band_top_percent": {"Pu 5f": 92, "Cl 3p": 7, "the rest": 1}, "shares_within_0.3_eV_of_the_conduction_band_bottom_percent": {"Pu 5f": 92, "Cl 3p": 6, "the rest": 2}, "shares_of_the_highest_filled_state_percent": {"Pu 5f": 99, "Cl 3p": 1}, "shares_of_the_lowest_empty_state_percent": {"Pu 5f": 93, "Cl 3p": 5, "the rest": 2}, "other_spins_edge_below_the_valence_band_top_eV": 1.89, "other_spins_edge_above_the_conduction_band_bottom_eV": 1.68, "top_and_bottom_have_opposite_spins": false}, "structure": {"cell": {"a": 7.141, "b": 7.484, "c": 12.448, "beta": 124.51}, "sites": [["K", "4e", 0.228, 0.0679, 0.749], ["Li", "2a", 0, 0, 0], ["Pu", "2d", 0.5, 0, 0.5], ["Cl", "4e", 0.1447, 0.2044, 0.4513], ["Cl", "4e", 0.2538, 0.6979, 0.4552], ["Cl", "4e", 0.3308, 0.0229, 0.2408]], "relaxed_in": "r²SCAN+U (U = 1 eV on Pu)", "starting_structure": "a calculated one from the Alexandria database"}, "ground_state": {"method": "r²SCAN+U", "program": "dft", "energy_above_hull_meV_per_atom": 34, "magnetic_order": "ferromagnetic", "kind_of_order_is_decided_in_this_method": false}, "notes_on_the_results": {"notes": ["Part of Pu 6d lies far down, among the s bands, which pull its lower mark down to −15.0 eV, and can pull its centre too, which comes out at −5.87 eV, so neither is given as a value.", "The highest energy at which K 3p holds most of the states is −12.75 eV, and the next band begins 8.40 eV above that.", "The remaining notes are on the crystal's structure and ground state.", "The ground state's moments on plutonium are the spins alone, without the orbital moments that spin–orbit coupling brings. The real moments on plutonium, and their order, may be quite different, or they may vanish.", "The magnetic order is undecided, since the lowest states are too close to rank with confidence. The spins lie 7.1 Å or more apart and hardly couple, so they would be paramagnetic at all but the lowest temperatures.", "The electrons with a U may settle in several states, and this is the lowest that a search found in this cell."]}, "run_times": {"this_property": ["r²SCAN+U single point with density of states (20 atoms, 48 k-points, 384-point k-mesh for the density of states, spin-polarised): 3.0 min on 16 vCPUs (Intel Xeon)."]}}